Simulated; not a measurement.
{"formula": "ZrO2", "space_group": "Pnma", "property": "band gap under pressure", "method": {"name": "r²SCAN, from cells of slightly less and more volume with the shape and atoms relaxed, at 0 K", "program": "dft", "known_error": "In our tests of r²SCAN on nine mostly stiff crystals without moments, the gap's dE/d ln V was on average 1.0 eV from the measured one and its dE/dP 7 meV per GPa, though a soft crystal's error per GPa can be many times that."}, "notes": ["The remaining notes are on the crystal's structure and ground state.", "A real form can lie above another if it is made at high pressure or temperature. DFT can also misrank two forms, as r²SCAN puts rutile above anatase, and hcp Co above bcc.", "The gap in r²SCAN is typically 20 to 30% too narrow, by our tests."], "caution": "Some of these results are doubtful; see the notes after them.", "values": {"gap_slope_with_pressure_meV_per_GPa": 13.3, "gap_slope_with_log_volume_eV": -2.24, "least_direct_gap_slope_with_log_volume_eV": -0.53, "hydrostatic_bulk_modulus_GPa": 168}, "measured": ["Measured: bulk modulus 316 GPa (OII)."], "structure": {"cell": {"a": 7.677, "b": 3.446, "c": 5.418}, "sites": [["Zr", "4c", 0.1693, 0.25, 0.1446], ["O", "4c", 0.3565, 0.25, 0.8703], ["O", "4c", 0.3901, 0.25, 0.392]], "relaxed_in": "r²SCAN", "starting_structure": "a calculated one from the Alexandria database"}, "ground_state": {"method": "r²SCAN", "program": "dft", "energy_above_hull_meV_per_atom": 27, "band_gap_eV": 4.68, "magnetic_order": "none"}, "notes_on_the_results": {"notes": ["With 2% less and more volume (steps of 0.02 in ln V), and the shape and atoms relaxed, the pressure changes by +3.54 and −3.20 GPa, which is a bulk modulus of 168 GPa. Each 1% of volume changes a by 0.32%, b by 0.33% and c by 0.34%.", "The r²SCAN gap changes by +46 meV when squeezed and by −44 meV when stretched, so dE/d ln V is −2.24 eV and dE/dP is 13.3 meV per GPa.", "The least direct gap changes by +11 meV when squeezed and by −10 meV when stretched, so its dE/d ln V is −0.53 eV and its dE/dP is 3.1 meV per GPa.", "A slope of under 1 eV in the volume is within the method's error, so even its sign is unsure.", "The remaining notes are on the crystal's structure and ground state.", "The crystal lies 27 meV per atom above another structure of this formula, a measured one (COD 2300296) in space group P2_1/c."]}, "run_times": {"this_property": ["r²SCAN relaxation in a fixed cell, 6 runs (12 atoms, 280 k-points): from 5 s (1 step) to 11 s (5 steps) on 16 vCPUs (AMD EPYC), summing to 50 s.", "r²SCAN single point with band energies, 3 runs (12 atoms, 60 k-points, bands at 65 k-points): 10 to 11 s each on 4 vCPUs (AMD EPYC), summing to 31 s.", "Together these used 15 vCPU-minutes."]}}